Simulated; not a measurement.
{"formula": "AgAu4Zn7", "space_group": "P-1", "property": "plasma frequency and Fermi velocity", "method": {"name": "r²SCAN", "program": "The DFT code and BoltzTraP2 26.3.1", "known_error": "In our tests on 28 metals, its plasma frequencies missed the measured ones by 13% in the median and were mostly too high, most of all in the magnets Fe and FeSn, at 1.7 and 2.6 times the measured."}, "notes": ["BoltzTraP2 interpolated the bands from 11804 irreducible k-points. The sums over the Fermi surface are at 300 K, without spin–orbit coupling. The plasma frequency is Drude's, unscreened. All electrons are taken to have one mean free path λ, which isn't calculated. Correlations that make electrons heavier are left out."], "structure": {"cell": {"a": 4.933, "b": 5.08, "c": 7.93, "alpha": 95.5, "beta": 96.5, "gamma": 96.98}, "sites": [["Ag", "1a", 0, 0, 0], ["Au", "2i", 0.1622, 0.4296, 0.6623], ["Au", "2i", 0.3699, 0.8105, 0.2325], ["Zn", "1c", 0, 0.5, 0], ["Zn", "2i", 0.2352, 0.9109, 0.5509], ["Zn", "2i", 0.2709, 0.312, 0.3413], ["Zn", "2i", 0.4632, 0.7416, 0.914]], "relaxed_in": "r²SCAN", "starting_structure": "a calculated one from the Alexandria database"}, "values": {"plasma_frequency_eV": 6.25, "rms_fermi_velocity_1e5_m_per_s": 10.3, "resistivity_times_mean_free_path_1e-16_ohm_m2": 13.8, "lowest_plasma_frequency_eV": 5.4, "highest_plasma_frequency_eV": 6.86, "resistivity_times_mean_free_path_along_best_axis_1e-16_ohm_m2": 11.9, "resistivity_times_mean_free_path_along_worst_axis_1e-16_ohm_m2": 17.3}, "ground_state": {"method": "r²SCAN", "program": "dft", "energy_above_hull_meV_per_atom": 62, "magnetic_order": "none"}, "notes_on_the_results": {"notes": ["The plasma frequency is 6.86 eV at 19° from [111], 6.38 at 6° from [11−1] and 5.40 at 16° from [1−10], with a root mean square of 6.25. On their own k-mesh, these sums have 0.23 states per eV and atom at the Fermi level.", "The resistivity times λ is 11.9 × 10⁻¹⁶ Ω m² at 20° from [111], 13.3 at 7° from [11−1] and 17.3 at 16° from [1−10], with a harmonic mean of 13.8."]}, "run_times": {"this_property": ["r²SCAN single point with band energies, 22 runs (12 atoms, 252 k-points): from 16 s (bands at 212 k-points) to 58 s (bands at 1,180 k-points) on 16 vCPUs (AMD EPYC), summing to 14 min.", "BoltzTraP2, band interpolation and Boltzmann transport, 3 runs (12 atoms, 5 bands): from 11 s (212 irreducible k-points) to 19 s (1,586 irreducible k-points) on 4 vCPUs (AMD EPYC), summing to 43 s.", "BoltzTraP2, band interpolation and Boltzmann transport, 2 runs (12 atoms, 5 bands): 36 s (4,164 irreducible k-points) and 7.0 min (11,804 irreducible k-points) on 32 vCPUs.", "Together these used 7.8 vCPU-hours."]}}